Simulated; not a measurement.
{"formula": "ScZrMnSi2", "space_group": "C2/m", "property": "plasma frequency and Fermi velocity", "method": {"name": "r²SCAN", "program": "The DFT code and BoltzTraP2 26.3.1", "known_error": "In our tests on 28 metals, its plasma frequencies missed the measured ones by 13% in the median and were mostly too high, most of all in the magnets Fe and FeSn, at 1.7 and 2.6 times the measured."}, "notes": ["BoltzTraP2 interpolated the bands from 326 irreducible k-points. The sums over the Fermi surface are at 300 K, without spin–orbit coupling. The plasma frequency is Drude's, unscreened. All electrons are taken to have one mean free path λ, which isn't calculated. Correlations that make electrons heavier are left out.", "These are the figures of the magnetic order that is given, and can change much with that order.", "The remaining notes are on the crystal's structure and ground state.", "r²SCAN can give a metal moments that are too large, or that the real one lacks, and can choose the wrong order."], "values": {"plasma_frequency_eV": 1.58, "rms_fermi_velocity_1e5_m_per_s": 1.99, "resistivity_times_mean_free_path_1e-16_ohm_m2": 42.0, "lowest_plasma_frequency_eV": 1.33, "highest_plasma_frequency_eV": 1.93, "resistivity_times_mean_free_path_along_best_axis_1e-16_ohm_m2": 28.1, "resistivity_times_mean_free_path_along_worst_axis_1e-16_ohm_m2": 59.9}, "structure": {"cell": {"a": 10.169, "b": 3.93, "c": 9.555, "beta": 118.01}, "sites": [["Sc", "4i", 0.0093, 0, 0.1787], ["Zr", "4i", 0.1883, 0, 0.6063], ["Mn", "4i", 0.2793, 0, 0.1327], ["Si", "4i", 0.3666, 0, 0.9347], ["Si", "4i", 0.4816, 0, 0.6169]], "relaxed_in": "r²SCAN", "starting_structure": "a calculated one from the Open Quantum Materials Database"}, "ground_state": {"method": "r²SCAN", "program": "dft", "energy_above_hull_meV_per_atom": 20, "magnetic_order": "antiferromagnetic"}, "notes_on_the_results": {"notes": ["The plasma frequency is 1.93 eV at 5° from [101], 1.43 along b and 1.33 at 9° from [10−1], with a root mean square of 1.58. On their own k-mesh, these sums have 0.41 states per eV and atom at the Fermi level.", "The resistivity times λ is 28.1 × 10⁻¹⁶ Ω m² at 3° from [101], 52.2 along b and 59.9 at 7° from [10−1], with a harmonic mean of 42.0."]}, "run_times": {"this_property": ["r²SCAN single point with band energies, 3 runs (10 atoms, 540 k-points, spin-polarised): from 28 s (bands at 134 k-points) to 49 s (bands at 320 k-points) on 16 vCPUs (AMD EPYC), summing to 2.1 min.", "BoltzTraP2, band interpolation and Boltzmann transport, 2 runs (10 atoms, 10 bands): 4 s (326 irreducible k-points) and 6 s (134 irreducible k-points) on 4 vCPUs (Intel Xeon).", "Together these used 34 vCPU-minutes."]}}